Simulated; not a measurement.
{"formula": "CrGeMoO6", "space_group": "P4_2nm", "property": "piezoelectric response", "method": {"name": "r²SCAN+U (U = 1 eV on Cr and 2.7 eV on Mo), from the Berry phases and stresses of strained cells, the Born charges and the vibrations at Γ, at 0 K, with those charges from Berry phases, and with the electronic permittivity in HSE06, in its magnetic order", "program": "dft", "known_error": "In our tests of r²SCAN on three crystals like wurtzite, d₃₃ was 2 to 20% from the measured one, and a soft crystal's coefficients, or those whose electrons' and atoms' parts largely cancel, can be much further off; none of those tests was on a magnet."}, "notes": ["Perturbation theory here doesn't take r²SCAN with spin, so the electronic permittivity, on which k² and g rest in part, is HSE06's. In our tests HSE06's electronic permittivity was 5% below the measured one in MnO, and 7 to 25% below PBEsol+U's in four oxides.", "The coefficients are the independent ones of one domain, in Voigt's notation, with x along a and y in the plane of a and b. e is for a held strain, and d for a free crystal. Both change sign in the inverted crystal.", "The remaining notes are on the crystal's structure and ground state.", "The gap in r²SCAN+U may be too narrow, but a U on Mo or W can also open a gap in a crystal that is really a metal.", "r²SCAN+U can choose the wrong magnetic order, or give one to a crystal that really has none."], "caution": "Some of these results are doubtful; see the notes after them.", "structure": {"cell": {"a": 4.508, "c": 8.976}, "sites": [["Cr", "2a", 0, 0, 0], ["Ge", "2a", 0, 0, 0.335], ["Mo", "2a", 0, 0, 0.668], ["O", "4c", 0.1919, 0.1919, 0.4967], ["O", "4c", 0.1952, 0.1952, 0.1745], ["O", "4c", 0.2041, 0.2041, 0.8355]], "relaxed_in": "r²SCAN+U (U = 1 eV on Cr and 2.7 eV on Mo)", "starting_structure": "a calculated one from the Alexandria database"}, "values": {"largest_longitudinal_e_C_per_m2": 0.34, "largest_longitudinal_d_pC_per_N": 1.2, "largest_shear_d_pC_per_N": 2.6, "size_of_hydrostatic_d_pC_per_N": 0.1, "largest_longitudinal_g_mV_m_per_N": 8.2, "largest_thickness_coupling_k2_percent": 0.2, "largest_shear_thickness_coupling_k2_percent": 0.5, "largest_clamped_film_e31f_C_per_m2": 0.49, "largest_harvesting_figure_GPa": 1.4, "e_C_per_m2": {"e15": 0.36, "e31": 0.16, "e33": -0.34}, "d_pC_per_N": {"d15": 2.6, "d31": 0.7, "d33": -1.2}, "elastic_constants_GPa": {"C11": 334, "C12": 212, "C13": 175, "C33": 469, "C44": 140, "C66": 239}}, "ground_state": {"method": "r²SCAN+U", "program": "dft", "energy_above_hull_meV_per_atom": 3, "magnetic_order": "antiferromagnetic"}, "notes_on_the_results": {"notes": ["The longitudinal e is largest in size along c, at −0.34 C/m². Of that, −0.07 comes from the electrons with the atoms held, and −0.27 from the atoms' shifts, to which the vibration at 350 cm⁻¹ (54% Cr and 38% Mo, by kinetic energy) gives −0.21.", "A plate's most nearly longitudinal thickness vibration has a coupling k² of up to 0.2%, with the plate's normal along c. Along it, the static permittivity with the cell held is 17.0, and the stiffness against stretching is 469 GPa. A shear thickness vibration's k² is up to 0.5%, with the normal along any direction normal to c. Its motion is along (x, y, z) = (0.00, 0.00, 1.00) if the normal lies along x, with an e of 0.36 C/m² in size and a stiffness at zero field of 140 GPa. The static permittivity along that normal is 20.6.", "In a film that its substrate holds in the plane, the transverse coefficient e₃₁,f, which is the charge on its faces for a stretch in the plane, is up to 0.49 C/m² in size, with the film's normal along (x, y, z) = (0.86, 0.00, 0.50). With that normal, e₃₁,f is −0.49 C/m² for a stretch along (x, y, z) = (−0.50, 0.00, 0.86), against −0.06 for one across that. Of the −0.49, −0.11 comes from the electrons with the atoms held, and −0.38 from the atoms' shifts, to which the vibration at 274 cm⁻¹ (47% O and 46% Ge, by kinetic energy) gives −0.24. The harvesting figure e₃₁,f²/ε is up to 1.4 GPa, with the normal along (x, y, z) = (0.39, 0.76, 0.53), where the film's relative permittivity is 19.6.", "In size, the largest longitudinal d is 1.2 pC/N, along c. The largest voltage coefficient g of a plate with electrodes on its faces, which is d over the free crystal's permittivity, both along its normal, is 8.2 mV m/N, along c. The largest shear coefficient of any cut is 2.6 pC/N in size, with the field along any direction normal to c, and the shear in a plane that contains the field. The hydrostatic coefficient, which is the polarisation that an equal pressure on all sides gives, is 0.1 pC/N in size. For a field along the polar axis, in whichever sense gives the larger result, the least of the three principal strain coefficients is −0.7 pC/N. That is no further from zero than its error of 0.8 pC/N, so its sign isn't settled.", "For comparison, the crystal was relaxed again and calculated wholly in PBEsol, with a U of 2.8 eV on Cr and 4.38 eV on Mo. Its volume there is the same. Its gap on the k-mesh is then 1.31 eV. That gives a largest longitudinal e of 0.27 C/m² and d of 1.1 pC/N. That relaxation, and any run in PBEsol with phonons or Berry phases, count in this record's times, but not in its values."]}, "run_times": {"this_property": ["r²SCAN+U finite-difference Γ-point phonons with their ground state (18 atoms, 128 k-points, spin-polarised): 11 min on 16 vCPUs (Intel Xeon).", "r²SCAN+U single point with Berry-phase polarisation, 27 runs (18 atoms, spin-polarised): from 11 s (320 k-points) to 88 s (256 k-points) on 16 vCPUs, summing to 16 min.", "HSE06 single point (18 atoms, 75 k-points, spin-polarised): 2.8 min on 16 vCPUs (AMD EPYC).", "HSE06 DFPT permittivity and Born charges with their ground state (18 atoms, 75 k-points, further k-points of its own for the field's response, spin-polarised): 8.7 min on 32 vCPUs (Intel Xeon).", "PBEsol+U single point, 5 runs (18 atoms, spin-polarised): from 12 s (36 k-points, light settings) to 40 s (192 k-points) on 4 vCPUs (Intel Xeon), summing to 96 s.", "PBEsol+U search for the lowest filling of the orbitals, 2 runs (18 atoms, 18 k-points, spin-polarised, light settings): 11 s to 1.7 min each on 4 vCPUs (Intel Xeon).", "PBEsol+U relaxation (18 atoms, 75 k-points, spin-polarised, 5 steps): 11 s on 16 vCPUs (AMD EPYC).", "PBEsol+U single point with band energies (18 atoms, 192 k-points, bands at 86 k-points, spin-polarised): 27 s on 16 vCPUs (AMD EPYC).", "PBEsol+U single point with band energies (18 atoms, 192 k-points, bands at 13 k-points, spin-polarised): 44 s on 4 vCPUs (Intel Xeon).", "PBEsol+U DFPT Γ-point phonons, permittivity and Born charges with their ground state (18 atoms, 128 k-points, further k-points of its own for the field's response, spin-polarised): 94 s on 16 vCPUs (AMD EPYC).", "PBEsol+U single point with Berry-phase polarisation, 3 runs (18 atoms, 256 k-points, spin-polarised): 53 to 57 s each on 4 vCPUs (Intel Xeon), summing to 2.8 min.", "PBEsol+U single point with Berry-phase polarisation, 2 runs (18 atoms, 256 k-points, spin-polarised): 32 to 63 s each on 16 vCPUs.", "Together these used 14 vCPU-hours."]}}